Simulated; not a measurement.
{"formula": "LiMnFeF6", "space_group": "P321", "property": "shifts of the vibrations at Γ with pressure", "method": {"name": "harmonic modes at Γ, from force constants by displacements in r²SCAN+U, in cells with 2% less and more volume, with the shape and atoms relaxed, in the same magnetic order", "program": "The DFT code, with our own scripts for the modes and their slopes", "known_error": "We haven't tested a magnet's slopes against measurement, but in 14 insulators without moments, half of 62 measured slopes, all under 10 cm⁻¹ per GPa, were met within 0.4."}, "notes": ["A Grüneisen parameter is −d ln ν/d ln V, and a slope is that times the frequency over the bulk modulus, both at zero pressure and 0 K.", "In our tests, two codes' Grüneisen parameters differed by up to 0.15 for lines above 170 cm⁻¹, and mostly by up to 0.4 for those from 90 to 150, and none under 90 was compared. For a line near 90 cm⁻¹ that pressure softens fast, they were −5.9 and −4.4.", "Polar modes are taken at their transverse frequencies.", "The remaining notes are on the crystal's structure and ground state.", "In our tests on five chlorides and bromides, the gap in r²SCAN with a U was up to 1.5 eV too narrow. We have tested no fluoride, whose gap may be several eV too narrow.", "r²SCAN+U can choose the wrong magnetic order, or give one to a crystal that really has none."], "caution": "The crystal's structure or ground state is in some doubt; see the notes after the results.", "values": {"highest_mode_slope_cm-1_per_GPa": 5.3, "highest_mode_gruneisen_parameter": 0.68, "least_gruneisen_parameter_of_modes_from_50_cm-1": -0.5, "modes": [{"frequency_cm-1": 90, "symmetry": "A2", "allowed_in": "infrared", "gruneisen_parameter": 0.6, "slope_cm-1_per_GPa": 0.7, "kinetic_energy_and_motion": "F 47%, Fe 45%; shifts FeF₆ groups"}, {"frequency_cm-1": 94, "symmetry": "E", "allowed_in": "Raman and infrared", "gruneisen_parameter": -0.3, "slope_cm-1_per_GPa": -0.4, "kinetic_energy_and_motion": "Mn 44%, F 32%, Fe 24%"}, {"frequency_cm-1": 101, "symmetry": "A1", "allowed_in": "Raman", "gruneisen_parameter": -0.2, "slope_cm-1_per_GPa": -0.3, "kinetic_energy_and_motion": "F 76%, Fe 24%; shifts FeF₆ groups"}, {"frequency_cm-1": 113, "symmetry": "E", "allowed_in": "Raman and infrared", "gruneisen_parameter": -0.1, "slope_cm-1_per_GPa": -0.1, "kinetic_energy_and_motion": "F 86%; turns FeF₆ groups"}, {"frequency_cm-1": 114, "symmetry": "A2", "allowed_in": "infrared", "gruneisen_parameter": 0.0, "slope_cm-1_per_GPa": 0.0, "kinetic_energy_and_motion": "F 68%, Mn 27%; turns FeF₆ groups"}, {"frequency_cm-1": 127, "symmetry": "E", "allowed_in": "Raman and infrared", "gruneisen_parameter": 1.4, "slope_cm-1_per_GPa": 2.5, "kinetic_energy_and_motion": "F 64%, Fe 17%, Mn 15%"}, {"frequency_cm-1": 128, "symmetry": "E", "allowed_in": "Raman and infrared", "gruneisen_parameter": 0.9, "slope_cm-1_per_GPa": 1.6, "kinetic_energy_and_motion": "F 75%, Fe 21%"}, {"frequency_cm-1": 133, "symmetry": "A2", "allowed_in": "infrared", "gruneisen_parameter": -0.5, "slope_cm-1_per_GPa": -1.0, "kinetic_energy_and_motion": "Mn 49%, F 49%"}, {"frequency_cm-1": 134, "symmetry": "A1", "allowed_in": "Raman", "gruneisen_parameter": 0.6, "slope_cm-1_per_GPa": 1.2, "kinetic_energy_and_motion": "Mn 51%, F 43%"}, {"frequency_cm-1": 152, "symmetry": "E", "allowed_in": "Raman and infrared", "gruneisen_parameter": 0.7, "slope_cm-1_per_GPa": 1.4, "kinetic_energy_and_motion": "F 78%, Mn 20%; turns FeF₆ groups"}, {"frequency_cm-1": 160, "symmetry": "E", "allowed_in": "Raman and infrared", "gruneisen_parameter": 0.2, "slope_cm-1_per_GPa": 0.4, "kinetic_energy_and_motion": "Mn 50%, F 45%"}, {"frequency_cm-1": 169, "symmetry": "A2", "allowed_in": "infrared", "gruneisen_parameter": 0.4, "slope_cm-1_per_GPa": 1.0, "kinetic_energy_and_motion": "F 72%"}, {"frequency_cm-1": 182, "symmetry": "E", "allowed_in": "Raman and infrared", "gruneisen_parameter": 0.92, "slope_cm-1_per_GPa": 2.4, "kinetic_energy_and_motion": "F 87%; bends FeF₆ groups"}, {"frequency_cm-1": 203, "symmetry": "A1", "allowed_in": "Raman", "gruneisen_parameter": 1.44, "slope_cm-1_per_GPa": 4.2, "kinetic_energy_and_motion": "F 95%; bends FeF₆ groups"}, {"frequency_cm-1": 204, "symmetry": "E", "allowed_in": "Raman and infrared", "gruneisen_parameter": 1.74, "slope_cm-1_per_GPa": 5.1, "kinetic_energy_and_motion": "F 62%, Mn 25%"}, {"frequency_cm-1": 210, "symmetry": "A2", "allowed_in": "infrared", "gruneisen_parameter": 0.27, "slope_cm-1_per_GPa": 0.8, "kinetic_energy_and_motion": "F 72%, Fe 27%; bends FeF₆ groups"}, {"frequency_cm-1": 213, "symmetry": "E", "allowed_in": "Raman and infrared", "gruneisen_parameter": 0.93, "slope_cm-1_per_GPa": 2.8, "kinetic_energy_and_motion": "F 73%, Fe 15%; bends FeF₆ groups"}, {"frequency_cm-1": 222, "symmetry": "A1", "allowed_in": "Raman", "gruneisen_parameter": 0.56, "slope_cm-1_per_GPa": 1.8, "kinetic_energy_and_motion": "F 69%, Fe 22%; bends FeF₆ groups"}, {"frequency_cm-1": 222, "symmetry": "E", "allowed_in": "Raman and infrared", "gruneisen_parameter": 0.74, "slope_cm-1_per_GPa": 2.4, "kinetic_energy_and_motion": "F 81%; bends FeF₆ groups"}, {"frequency_cm-1": 232, "symmetry": "E", "allowed_in": "Raman and infrared", "gruneisen_parameter": 1.08, "slope_cm-1_per_GPa": 3.6, "kinetic_energy_and_motion": "F 59%, Fe 15%; bends FeF₆ groups"}, {"frequency_cm-1": 236, "symmetry": "A1", "allowed_in": "Raman", "gruneisen_parameter": 1.25, "slope_cm-1_per_GPa": 4.2, "kinetic_energy_and_motion": "F 69%, Mn 16%, Fe 15%"}, {"frequency_cm-1": 238, "symmetry": "A2", "allowed_in": "infrared", "gruneisen_parameter": 1.16, "slope_cm-1_per_GPa": 4.0, "kinetic_energy_and_motion": "F 68%, Li 18%; bends FeF₆ groups"}, {"frequency_cm-1": 257, "symmetry": "E", "allowed_in": "Raman and infrared", "gruneisen_parameter": 2.73, "slope_cm-1_per_GPa": 10.0, "kinetic_energy_and_motion": "F 47%, Li 40%"}, {"frequency_cm-1": 257, "symmetry": "A1", "allowed_in": "Raman", "gruneisen_parameter": 0.58, "slope_cm-1_per_GPa": 2.1, "kinetic_energy_and_motion": "F 83%; bends FeF₆ groups"}, {"frequency_cm-1": 258, "symmetry": "A2", "allowed_in": "infrared", "gruneisen_parameter": 1.24, "slope_cm-1_per_GPa": 4.6, "kinetic_energy_and_motion": "F 63%, Fe 25%; bends FeF₆ groups"}, {"frequency_cm-1": 264, "symmetry": "E", "allowed_in": "Raman and infrared", "gruneisen_parameter": 1.78, "slope_cm-1_per_GPa": 6.7, "kinetic_energy_and_motion": "F 70%, Mn 16%"}, {"frequency_cm-1": 272, "symmetry": "E", "allowed_in": "Raman and infrared", "gruneisen_parameter": 1.59, "slope_cm-1_per_GPa": 6.2, "kinetic_energy_and_motion": "F 82%; bends FeF₆ groups"}, {"frequency_cm-1": 272, "symmetry": "A2", "allowed_in": "infrared", "gruneisen_parameter": 2.95, "slope_cm-1_per_GPa": 11.5, "kinetic_energy_and_motion": "F 57%, Li 32%"}, {"frequency_cm-1": 283, "symmetry": "E", "allowed_in": "Raman and infrared", "gruneisen_parameter": 2.42, "slope_cm-1_per_GPa": 9.8, "kinetic_energy_and_motion": "F 55%, Li 36%"}, {"frequency_cm-1": 289, "symmetry": "E", "allowed_in": "Raman and infrared", "gruneisen_parameter": 1.89, "slope_cm-1_per_GPa": 7.8, "kinetic_energy_and_motion": "F 51%, Li 29%, Mn 19%"}, {"frequency_cm-1": 293, "symmetry": "A2", "allowed_in": "infrared", "gruneisen_parameter": 2.23, "slope_cm-1_per_GPa": 9.3, "kinetic_energy_and_motion": "F 80%, Mn 16%; bends FeF₆ groups"}, {"frequency_cm-1": 305, "symmetry": "A1", "allowed_in": "Raman", "gruneisen_parameter": 2.72, "slope_cm-1_per_GPa": 11.8, "kinetic_energy_and_motion": "F 72%, Li 22%; bends FeF₆ groups"}, {"frequency_cm-1": 307, "symmetry": "E", "allowed_in": "Raman and infrared", "gruneisen_parameter": 1.72, "slope_cm-1_per_GPa": 7.6, "kinetic_energy_and_motion": "Li 46%, F 44%"}, {"frequency_cm-1": 329, "symmetry": "E", "allowed_in": "Raman and infrared", "gruneisen_parameter": 1.25, "slope_cm-1_per_GPa": 5.9, "kinetic_energy_and_motion": "F 68%, Fe 20%; bends FeF₆ groups"}, {"frequency_cm-1": 331, "symmetry": "A2", "allowed_in": "infrared", "gruneisen_parameter": 1.48, "slope_cm-1_per_GPa": 7.0, "kinetic_energy_and_motion": "F 39%, Mn 29%, Li 28%; stretches Mn–F"}, {"frequency_cm-1": 335, "symmetry": "A1", "allowed_in": "Raman", "gruneisen_parameter": 1.54, "slope_cm-1_per_GPa": 7.4, "kinetic_energy_and_motion": "F 69%, Li 29%; bends FeF₆ groups"}, {"frequency_cm-1": 354, "symmetry": "A2", "allowed_in": "infrared", "gruneisen_parameter": 2.66, "slope_cm-1_per_GPa": 13.5, "kinetic_energy_and_motion": "Li 79%"}, {"frequency_cm-1": 368, "symmetry": "E", "allowed_in": "Raman and infrared", "gruneisen_parameter": 1.82, "slope_cm-1_per_GPa": 9.6, "kinetic_energy_and_motion": "F 59%, Li 37%"}, {"frequency_cm-1": 375, "symmetry": "E", "allowed_in": "Raman and infrared", "gruneisen_parameter": 0.96, "slope_cm-1_per_GPa": 5.1, "kinetic_energy_and_motion": "F 68%, Li 18%"}, {"frequency_cm-1": 381, "symmetry": "A1", "allowed_in": "Raman", "gruneisen_parameter": 1.04, "slope_cm-1_per_GPa": 5.6, "kinetic_energy_and_motion": "F 62%, Li 22%, Mn 16%; bends FeF₆ groups"}, {"frequency_cm-1": 395, "symmetry": "E", "allowed_in": "Raman and infrared", "gruneisen_parameter": 1.07, "slope_cm-1_per_GPa": 6.0, "kinetic_energy_and_motion": "F 89%; stretches Fe–F antisymmetrically"}, {"frequency_cm-1": 404, "symmetry": "E", "allowed_in": "Raman and infrared", "gruneisen_parameter": 1.14, "slope_cm-1_per_GPa": 6.6, "kinetic_energy_and_motion": "F 92%; stretches Fe–F antisymmetrically"}, {"frequency_cm-1": 425, "symmetry": "E", "allowed_in": "Raman and infrared", "gruneisen_parameter": 1.33, "slope_cm-1_per_GPa": 8.1, "kinetic_energy_and_motion": "F 88%; stretches Fe–F antisymmetrically"}, {"frequency_cm-1": 448, "symmetry": "A2", "allowed_in": "infrared", "gruneisen_parameter": 0.79, "slope_cm-1_per_GPa": 5.0, "kinetic_energy_and_motion": "F 68%, Fe 26%; stretches Fe–F antisymmetrically"}, {"frequency_cm-1": 455, "symmetry": "A1", "allowed_in": "Raman", "gruneisen_parameter": 0.97, "slope_cm-1_per_GPa": 6.3, "kinetic_energy_and_motion": "F 72%, Fe 24%; stretches Fe–F antisymmetrically"}, {"frequency_cm-1": 467, "symmetry": "A2", "allowed_in": "infrared", "gruneisen_parameter": 0.82, "slope_cm-1_per_GPa": 5.5, "kinetic_energy_and_motion": "F 63%, Fe 31%; stretches Fe–F antisymmetrically"}, {"frequency_cm-1": 468, "symmetry": "E", "allowed_in": "Raman and infrared", "gruneisen_parameter": 1.1, "slope_cm-1_per_GPa": 7.3, "kinetic_energy_and_motion": "F 74%, Fe 24%; stretches Fe–F antisymmetrically"}, {"frequency_cm-1": 510, "symmetry": "E", "allowed_in": "Raman and infrared", "gruneisen_parameter": 0.77, "slope_cm-1_per_GPa": 5.7, "kinetic_energy_and_motion": "F 60%, Fe 37%; stretches Fe–F antisymmetrically"}, {"frequency_cm-1": 516, "symmetry": "A1", "allowed_in": "Raman", "gruneisen_parameter": 0.6, "slope_cm-1_per_GPa": 4.5, "kinetic_energy_and_motion": "F 97%; stretches Fe–F symmetrically"}, {"frequency_cm-1": 539, "symmetry": "A1", "allowed_in": "Raman", "gruneisen_parameter": 0.67, "slope_cm-1_per_GPa": 5.1, "kinetic_energy_and_motion": "F 92%; stretches Fe–F symmetrically"}, {"frequency_cm-1": 541, "symmetry": "A2", "allowed_in": "infrared", "gruneisen_parameter": 0.7, "slope_cm-1_per_GPa": 5.4, "kinetic_energy_and_motion": "F 91%; stretches Fe–F symmetrically"}, {"frequency_cm-1": 547, "symmetry": "E", "allowed_in": "Raman and infrared", "gruneisen_parameter": 0.68, "slope_cm-1_per_GPa": 5.3, "kinetic_energy_and_motion": "F 60%, Fe 31%; stretches Fe–F antisymmetrically"}], "bulk_modulus_GPa": 70, "percent_change_of_axes_for_1_percent_of_volume": {"a": 0.29, "c": 0.41}}, "structure": {"cell": {"a": 8.715, "c": 4.721}, "sites": [["Li", "3e", 0.2959, 0, 0], ["Mn", "3f", 0.6367, 0, 0.5], ["Fe", "1b", 0, 0, 0.5], ["Fe", "2d", "1/3", "2/3", 0.9997], ["F", "6g", 0.0993, 0.8849, 0.7271], ["F", "6g", 0.1213, 0.5415, 0.7697], ["F", "6g", 0.2213, 0.7689, 0.2265]], "relaxed_in": "r²SCAN+U (U = 1.7 eV on Mn and 2.5 eV on Fe)", "starting_structure": "a calculated one from the Materials Project"}, "ground_state": {"method": "r²SCAN+U", "program": "dft", "energy_above_hull_meV_per_atom": 12, "magnetic_order": "ferrimagnetic"}, "notes_on_the_results": {"notes": ["A separate calculation of its harmonic spectrum, by frozen waves, found no imaginary mode at its own wavevectors.", "The remaining notes are on the crystal's structure and ground state.", "The crystal lies 12 meV per atom above another structure of this formula, one from the Materials Project in space group P321 too but with its atoms arranged differently."]}, "run_times": {"this_property": ["r²SCAN+U relaxation in a fixed cell, 5 runs (27 atoms, 180 k-points, spin-polarised): from 37 s (1 step) to 95 s (4 steps) on 16 vCPUs (AMD EPYC), summing to 4.6 min.", "r²SCAN+U finite-difference Γ-point phonons with their ground state, 3 runs (27 atoms, 45 k-points, spin-polarised): 9.2 to 12 min each on 16 vCPUs (Intel Xeon), summing to 32 min.", "Together these used 9.8 vCPU-hours."]}}